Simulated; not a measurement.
{"formula": "Mg2HgCdSe4", "space_group": "I-42m", "property": "point defect", "of": {"defect": "Al on Mg's site"}, "method": {"name": "r²SCAN+rVV10 supercell at one k-point, searched from several starting structures in PBEsol, corrected for its size, and set against HSE06's band edges", "program": "VASP 6.6.1, with our DFT code for the band edges and the permittivity, and pydefect 0.10.1 for the correction"}, "notes": ["Charges from +1 to −1 were calculated, in a supercell of 48 atoms whose images lie 11.3 Å apart. There, at one mean-value k-point, away from Γ, VASP relaxed ten defect structures with PBEsol, and then, with r²SCAN+rVV10, the best at each charge that the defect held. A relaxation stops, often at its first step in the second functional, once it is predicted to gain under 4 meV more in the first or 8 meV in the second, and that gain is counted. One that runs out of steps may have up to 50 meV left. The size correction (after Kumagai and Oba) uses a static permittivity of 9.5 to 10.3 by axis.", "Only the nearest neighbours are listed, so longer bonds may be left out.", "The remaining notes are on the crystal's structure and ground state.", "The gap in r²SCAN+rVV10 is typically 20 to 30% too narrow, by our tests.", "With spin–orbit coupling a gap in r²SCAN+rVV10 is usually too narrow, so it needn't be nearer the real one than the gap without."], "caution": "Some of these results are doubtful; see the notes after them.", "structure": {"cell": {"a": 6.047, "c": 11.946}, "sites": [["Mg", "4d", 0, 0.5, 0.25], ["Hg", "2a", 0, 0, 0], ["Cd", "2b", 0, 0, 0.5], ["Se", "8i", 0.2481, 0.2481, 0.3686]], "relaxed_in": "r²SCAN+rVV10", "starting_structure": "a calculated one from the Alexandria database"}, "values": {"host_band_gap_eV": 1.98, "stable_charges": [1, 0], "transition_levels": [{"charges": "+1/0", "above_valence_band_eV": 1.96, "below_conduction_band_eV": 0.02, "kind": "shallow donor"}], "formation_energy_with_fermi_level_at_valence_band_top_eV": {"+1": -1.2, "0": 0.76}, "formation_energy_with_fermi_level_in_mid_gap_eV": -0.21, "growth_for_these_energies": {"favours_the_defect": "most", "chemical_potentials_from_elements_at_0_K_eV": {"Al": -1.85, "Mg": -2.44}, "in_equilibrium_with": ["the phases into which the crystal would decompose, in its place", "elemental Hg", "solid CdSe from the Materials Project", "solid HgSe from the Materials Project", "solid MgSe from the Materials Project", "solid CdAl₂Se₄ from the Materials Project"]}}, "ground_state": {"method": "r²SCAN+rVV10", "program": "our DFT code", "energy_above_hull_meV_per_atom": 26, "magnetic_order": "none"}, "notes_on_the_results": {"notes": ["Aligned by the mean electrostatic potential, HSE06's valence-band top lies 0.29 eV below r²SCAN+rVV10's, and its conduction-band bottom 0.20 eV above r²SCAN+rVV10's, whose gap is 1.49 eV with the supercell's settings. These values leave out spin–orbit coupling, which narrows the ground state's gap by 0.11 eV. Unless it is said below, a deep level stays put while those edges move, so its depth changes by that edge's shift.", "The level (+1/0) is shallow: no deeper state of its electron was found by a search that began in PBEsol, and a hydrogen-like model with a calculated band mass of 0.16 free-electron masses binds it by roughly 0.021 eV.", "At a charge of +1, it has 4 Se at 2.42 Å, where Mg had 4 Se at 2.56 Å.", "These energies put the crystal 26 meV per atom above its competing phases of other formulas, which is within the functional's error, so it is taken as level with them, which narrows the chemical potentials' range or fixes them.", "At a charge of −1 the extra electrons spread widely from each of the search's usual starting structures that settled in PBEsol, whose conduction band lies too low. So three distorted starting structures were relaxed again at a k-point where that band lies 0.63 eV higher. The lowest structure that kept those electrons localised was relaxed in r²SCAN+rVV10 at the usual k-point, and kept them there too.", "With the Fermi level at the valence-band top, the formation energy is 3.58 eV at a charge of −1. By these runs that charge is never stable, and in a larger cell the defect may not keep it.", "With the Fermi level less than 1.20 eV above the valence-band top its energy is below zero, so it would form until it had pushed the Fermi level back."], "on_the_method": {"known_error": "Twenty donors' levels were 0.15 eV from measured ones on average, but the seven deeper than 0.1 eV were 0.4 off and the worst 1.4; formation energies were 0.5 eV off for Schottky and Frenkel pairs, nearly all in halides, and a like calculation of neutral oxygen vacancies was 0.8 eV off."}}, "run_times": {"this_property": ["Our DFT code, r²SCAN single point, 2 runs (8 atoms): 9 s (75 k-points) and 14 s (200 k-points) on 4 vCPUs (AMD EPYC).", "Our DFT code, r²SCAN single point with band energies, 2 runs (8 atoms, 75 k-points): 8 s (bands at 3 k-points) and 26 s (bands at 49 k-points) on 4 vCPUs (AMD EPYC).", "Our DFT code, HSE06 single point with band energies (8 atoms, 75 k-points, bands at 1 k-point): 48 s on 16 vCPUs (AMD EPYC).", "Our DFT code, r²SCAN single point with band energies (8 atoms, 5×5×5 k-mesh, bands at 4 k-points): 7 s on 4 vCPUs (Intel Xeon 6975P-C).", "Our DFT code, r²SCAN DFPT Γ-point phonons, permittivity and Born charges with their ground state (8 atoms, 75 k-points, 7×7×7 k-mesh for the density and further k-points of its own for the field's response): 2.9 min on 4 vCPUs (Intel Xeon Platinum 8488C).", "pydefect, finite-size charge corrections, 14 runs: 2 to 3 s each on 4 vCPUs (AMD EPYC), summing to 31 s.", "Its runs, timed or not, include those on the perfect crystal, and any on an element, but not those behind its hull of competing phases."]}}